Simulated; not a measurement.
{"formula": "CsYCdS3", "space_group": "Cmcm", "property": "spin–orbit splittings at the band edges", "method": {"name": "r²SCAN with spin–orbit coupling", "program": "dft", "known_error": "In our tests on 11 semiconductors with no atom heavier than tellurium, r²SCAN's split-off energies were typically 5% under the measured ones (in Carrier and Wei, arXiv:cond-mat/0403409), while its gaps are usually too narrow, and its spin splittings have had only one test against measurement (Sakano et al., arXiv:1205.3005)."}, "notes": ["The bands, and so the gap, were made self-consistent with spin–orbit coupling, with no atom moved.", "The crystal has an inversion, which with time reversal keeps every level twofold, so no band's spins are split.", "Coordinates of k are in the reciprocal axes of the conventional cell.", "The remaining notes are on the crystal's structure and ground state.", "The gap in r²SCAN+rVV10 is typically 20 to 30% too narrow, by our tests."], "caution": "Some of these results are doubtful; see the notes after them.", "structure": {"cell": {"a": 4.114, "b": 15.322, "c": 10.725}, "sites": [["Cs", "4c", 0, 0.2615, 0.25], ["Y", "4a", 0, 0, 0], ["Cd", "4c", 0, 0.5452, 0.25], ["S", "4c", 0, 0.9456, 0.25], ["S", "8f", 0, 0.3821, 0.544]], "relaxed_in": "r²SCAN+rVV10", "starting_structure": "a calculated one from the Alexandria database"}, "values": {"r²SCAN_gap_without_the_coupling_eV": 3.19, "r²SCAN_gap_with_the_coupling_eV": 3.15, "valence_top_at": "Γ", "conduction_bottom_at": "zone-boundary point k = (0, 1, 0)", "valence_spin_splitting_meV": 0, "valence_spin_splitting_coefficient_α_eV_Å": 0, "conduction_spin_splitting_meV": 0, "conduction_spin_splitting_coefficient_α_eV_Å": 0}, "ground_state": {"method": "r²SCAN+rVV10", "program": "dft", "energy_above_hull_meV_per_atom": 15, "magnetic_order": "none"}, "notes_on_the_results": {"notes": ["Without the coupling, the valence edge at Γ has three levels within 65 meV. With it, the second pair of levels there lies 41 meV lower than the first, and the third 125 meV lower. The closest fit to one threefold level has a split-off energy of 89 meV. That doesn't count as a value, since without the coupling another level lies only 209 meV beyond them, and may be among those pairs.", "Without the coupling, the conduction edge isn't a threefold level that lies clear of the other bands, so it gets no split-off energy."]}, "run_times": {"this_property": ["r²SCAN single point, 2 runs (12 atoms): 9 s (48 k-points) and 14 s (120 k-points) on 4 vCPUs (Intel Xeon).", "r²SCAN single point with band energies (12 atoms, 48 k-points, bands at 52 k-points): 10 s on 16 vCPUs (Intel Xeon).", "r²SCAN single point with band energies (12 atoms, 48 k-points, bands at 8 k-points): 11 s on 4 vCPUs (Intel Xeon).", "r²SCAN+SOC single point with band energies (12 atoms, 48 k-points, with a search for the band edges over many further k-points): 19 s on 16 vCPUs (Intel Xeon).", "Together these used 10 vCPU-minutes."]}}